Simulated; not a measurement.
{"formula": "Cr2Pd4Cu3", "space_group": "C2/m", "property": "magnetic ground state among collinear orders", "method": {"name": "r²SCAN", "program": "dft", "known_error": "On metals of V to Ni other than oxides and halides in our tests, it told rightly whether a magnet has a net moment or is an antiferromagnet in 82 of 96, made strong magnets' net moments 14% too large on average, and gave moments to 13 of 22 that have no magnetic order. Its competing phases and elements may have used any of our builds. Put on one zero, their energies agreed within 0.13 meV per atom in nine of ten, but about one magnetic run in fifty ended in another state."}, "notes": ["The moments are spins alone, and a site's is that within a sphere whose radius is about 0.4 of its atom's shortest bond.", "r²SCAN puts the magnetic metals Cr, Fe and Co too low in energy beside many of their compounds, so one that has been made can seem unstable, most of all where that element is among its competing phases.", "Plain r²SCAN's moments in the antiferromagnetic metals that we tested were about right where the measured ones are large, but 1 to 2 μB too high where those are about 2 μB or less. Plain r²SCAN also gives moments, small or large, to many metals that have no magnetic order."], "caution": "Some of these results are doubtful; see the notes after them.", "structure": {"cell": {"a": 8.313, "b": 3.866, "c": 8.024, "beta": 106.33}, "sites": [["Cr", "4i", 0.3264, 0, 0.7745], ["Pd", "4i", 0.0122, 0, 0.3363], ["Pd", "4i", 0.3365, 0, 0.1127], ["Cu", "2a", 0, 0, 0], ["Cu", "4i", 0.3386, 0, 0.4486]], "relaxed_in": "r²SCAN", "starting_structure": "a calculated one from the Alexandria database"}, "values": {"magnetic_order": "antiferromagnetic", "kind_of_order_is_decided_in_this_method": true, "net_moment_μB_per_formula_unit": 0.0, "site_moments_μB": {"Cr": [3.35, -3.35]}, "list_of_orders": [{"order": "the ground state's order (spins opposed in all of the Cr–Cr pairs at 3.87 Å, all at 3.93 Å, all at 5.91 Å and all at 6.01 Å)", "energy_meV_per_magnetic_atom": -146}, {"order": "spins opposed in all of the Cr–Cr pairs at 3.87 Å, all at 3.93 Å, all at 5.91 Å and none at 6.01 Å", "energy_meV_per_magnetic_atom": -138}, {"order": "spins opposed in all of the Cr–Cr pairs at 3.87 Å, all at 3.93 Å, none at 5.91 Å and all at 6.01 Å", "energy_meV_per_magnetic_atom": -134}, {"order": "spins opposed in all of the Cr–Cr pairs at 3.87 Å, all at 3.93 Å, none at 5.91 Å and none at 6.01 Å", "energy_meV_per_magnetic_atom": -131}, {"order": "parallel spins", "energy_meV_per_magnetic_atom": 0}]}, "ground_state": {"method": "r²SCAN", "program": "dft", "energy_above_hull_meV_per_atom": 20}, "notes_on_the_results": {"notes": ["By their coarse meshes of k-points, the list's energies can be several meV off.", "Spins are opposed in all of the Cr–Cr pairs at 3.87 Å and in all at 3.94 Å. The spins form (012) layers 1.4 Å apart, two up and two down.", "This is the lowest state found from 14 collinear starts. The list's distances and energies, per Cr, are from rougher runs with fewer k-points, on the structure relaxed from parallel spins. With the two compared states relaxed and with the full k-points, this state lies 146 meV per Cr below parallel spins. The list leaves out further states, from −124 up."]}}